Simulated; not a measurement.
{"formula": "Ti4TaC4", "space_group": "I4/m", "property": "plasma frequency and Fermi velocity", "method": {"name": "r²SCAN", "program": "The DFT code and BoltzTraP2 26.3.1", "known_error": "In our tests on 28 metals, its plasma frequencies missed the measured ones by 13% in the median and were mostly too high, most of all in the magnets Fe and FeSn, at 1.7 and 2.6 times the measured."}, "notes": ["BoltzTraP2 interpolated the bands from 282 irreducible k-points. The sums over the Fermi surface are at 300 K, without spin–orbit coupling. The plasma frequency is Drude's, unscreened. All electrons are taken to have one mean free path λ, which isn't calculated. Correlations that make electrons heavier are left out."], "structure": {"cell": {"a": 6.916, "c": 4.305}, "sites": [["Ti", "8h", 0.1852, 0.3892, 0], ["Ta", "2a", 0, 0, 0], ["C", "8h", 0.0985, 0.7017, 0]], "relaxed_in": "r²SCAN", "starting_structure": "a calculated one from the Alexandria database"}, "values": {"plasma_frequency_eV": 3.73, "rms_fermi_velocity_1e5_m_per_s": 3.75, "resistivity_times_mean_free_path_1e-16_ohm_m2": 14.1, "lowest_plasma_frequency_eV": 3.26, "highest_plasma_frequency_eV": 3.94, "resistivity_times_mean_free_path_along_best_axis_1e-16_ohm_m2": 12.7, "resistivity_times_mean_free_path_along_worst_axis_1e-16_ohm_m2": 18.0}, "ground_state": {"method": "r²SCAN", "program": "dft", "energy_above_hull_meV_per_atom": 55, "magnetic_order": "none"}, "notes_on_the_results": {"notes": ["The plasma frequency is 3.94 eV in the ab plane and 3.26 along c, with a root mean square of 3.73.", "The resistivity times λ is 12.7 × 10⁻¹⁶ Ω m² in the ab plane and 18.0 along c, with a harmonic mean of 14.1."]}, "run_times": {"this_property": ["r²SCAN single point with band energies (9 atoms, 500 k-points, bands at 112 k-points): 9 s on 4 vCPUs (AMD EPYC).", "r²SCAN single point with band energies, 2 runs (9 atoms, 500 k-points): 6 s (bands at 320 k-points) and 7 s (bands at 282 k-points) on 16 vCPUs (AMD EPYC).", "BoltzTraP2, band interpolation and Boltzmann transport, 2 runs (9 atoms, 3 bands): 4 s (112 irreducible k-points) and 4 s (282 irreducible k-points) on 4 vCPUs (AMD EPYC).", "Together these used 4.6 vCPU-minutes."]}}